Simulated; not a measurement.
{"formula": "SrHg2O2Cl2", "space_group": "P2_1/c", "property": "point defect", "of": {"defect": "Cl on O's site", "site": ["O", "4e", 0.3266, 0.0767, 0.9972]}, "method": {"name": "r²SCAN supercell at one k-point, searched from several starting structures in PBEsol, relaxed in VASP, given its energies by single points in our DFT code, corrected for its size, and set against HSE06's band edges", "program": "VASP 6.6.1 for the supercells' structures, with our DFT code for their energies, our DFT code for the band edges and the permittivity, and pydefect 0.10.1 for the correction", "known_error": "This sort of defect wasn't checked systematically, but donors' levels deeper than 0.1 eV were 0.4 eV from measured ones on average, and anion vacancies' 0.6 eV; formation energies were 0.5 eV off for Schottky and Frenkel pairs, nearly all in halides, and a like calculation of neutral oxygen vacancies was 0.8 eV off. All those tests but the oxygen vacancies' had VASP's energies for the supercells, and not our DFT code's. The cells weren't relaxed again in our DFT code, which would usually change the energies only slightly."}, "notes": ["The remaining notes are on the crystal's structure and ground state.", "The gap in r²SCAN is typically 20 to 30% too narrow, by our tests."], "caution": "Some of these results are doubtful; see the notes after them.", "values": {"host_band_gap_eV": 3.08, "stable_charges": [1, -1], "transition_levels": [{"charges": "+1/-1", "above_valence_band_eV": 2.42, "below_conduction_band_eV": 0.67}], "formation_energy_with_fermi_level_at_valence_band_top_eV": {"+1": -0.98, "-1": 3.85}, "formation_energy_with_fermi_level_in_mid_gap_eV": 0.56, "growth_for_these_energies": {"chemical_potentials_from_elements_at_0_K_eV": {"Cl": -1.42, "O": -0.94}, "in_equilibrium_with": ["elemental Hg", "solid SrCl₂ from the Materials Project", "solid HgCl from the Materials Project"]}, "opposite_growth": {"chemical_potentials_from_elements_at_0_K_eV": {"Cl": -1.43, "O": -0.94}, "in_equilibrium_with": ["elemental Hg", "solid SrCl₂ from the Materials Project", "solid Sr₂HgO₂Cl₂ (structure by analogy)"], "adds_to_formation_energy_eV": 0.01}}, "structure": {"cell": {"a": 8.297, "b": 7.103, "c": 11.597, "beta": 122.32}, "sites": [["Sr", "4e", 0.1523, 0.1236, 0.3752], ["Hg", "4e", 0.233, 0.5629, 0.6051], ["Hg", "4e", 0.397, 0.6696, 0.3658], ["O", "4e", 0.1522, 0.6827, 0.7288], ["O", "4e", 0.3266, 0.0767, 0.9972], ["Cl", "4e", 0.0924, 0.1777, 0.6273], ["Cl", "4e", 0.4572, 0.6024, 0.1137]], "relaxed_in": "r²SCAN", "starting_structure": "a calculated one from the Materials Project"}, "ground_state": {"method": "r²SCAN", "program": "our DFT code", "energy_above_hull_meV_per_atom": 0, "magnetic_order": "none"}, "notes_on_the_results": {"notes": ["Charges from +1 to −1 were calculated, in a supercell of 56 atoms whose images lie 10.9 Å apart. There, at one mean-value k-point, away from Γ, VASP relaxed 13 defect structures with PBEsol, and then, with r²SCAN, the best at each charge that the defect held. A relaxation stops, often at its first step in the second functional, once it is predicted to gain under 4 meV more in the first or 8 meV in the second, and that gain is counted. One that runs out of steps may have up to 50 meV left. The size correction (after Kumagai and Oba) uses a static permittivity of 9.7 to 10.9 by axis. Of two sites it is on the one that is lowest at a charge of +1, by 0.31 eV in PBEsol. Its other charges were started only there, and on another site its levels may differ.", "Aligned by the mean electrostatic potential, HSE06's valence-band top lies 0.58 eV below r²SCAN's, and its conduction-band bottom 0.34 eV above r²SCAN's, whose gap is 2.16 eV with the supercell's settings. These values leave out spin–orbit coupling, which narrows the ground state's gap by 0.03 eV. Unless it is said below, a deep level stays put while those edges move, so its depth changes by that edge's shift.", "The formation energies and levels are from single points in our DFT code with r²SCAN, at the same k-point, on the structures that VASP relaxed: the perfect cell's and the defect's at charges of +1, 0 and −1, and also as the trapped electron distorts it. The elements' energies are our DFT code's too, as the chemical potentials are. The structures, the spins, the orbitals that decide which states count and the relaxation that follows a capture are VASP's. So are r²SCAN's own gap and band edges above.", "The level (+1/−1) takes more than one electron at once (negative U), and there the charge 0 lies 0.15 eV higher with its electron self-trapped (and its self-interaction taken out).", "At a charge of +1, it has 3 Hg at 2.38 to 2.81 Å and 1 Sr at 2.84 Å, where O had 3 Hg at 2.05 to 2.58 Å and 1 Sr at 2.54 Å, and one Hg atom has moved 0.9 Å away from the defect's site. At a charge of −1, it has 3 Hg at 2.69 to 3.19 Å, 2 O at 2.75 to 3.02 Å and 2 Sr at 2.88 Å, where O had 3 Hg at 2.05 to 2.58 Å and 1 Sr at 2.54 Å (of which 1 Hg is now 3.61 Å away), and lies 1.5 Å off the site, and one Hg atom has moved 0.8 Å off its site.", "By these energies the crystal can't form from Cl₂ and O₂ at 1000 K and 1 bar (−1.20 eV for Cl and −1.10 eV for O), so the growth that needs the least of those gases is taken, whether or not it is the best.", "The following capture's numbers are only for information, and aren't settled, since one of its two states is never stable. At a charge of 0 the defect can capture a hole from the valence-band top, which frees 2.56 eV. The atoms then move, by 7.7 amu^½ Å in mass-weighted distance, and give 1.06 eV to phonons, so the emission peaks at 1.51 eV. Of that relaxation, 0.26 eV is the correction for the cell's size, mostly for the ions' polarisation beyond it. The motion and its forces are only those within the cell. By the forces that set off that motion, the phonons' mean energy is 33 meV, and so the Huang–Rhys factor is 32. That makes the band 0.44 eV wide at half its height in the cold, and 0.59 eV at 300 K. The two states' parabolas cross 0.54 eV up, which is the classical barrier to capture without light. Any error in HSE06's gap passes into these energies. This capture is at the level (+1/0), 2.56 eV above the valence-band top and 0.52 eV below the conduction-band bottom. That isn't among the levels above, since the state at a charge of 0 misses being stable by 0.15 eV where it comes nearest. In that state the electron traps itself. 42% of its orbital is on one Hg, with 30% in all on two O nearby. The Hg's 2 bonds to O, of 2.06 to 2.14 Å, lengthen by between 0.26 and 0.31 Å, and its bond to Cl, of 2.79 Å, lengthens by 0.20 Å. The Hg moves 0.43 Å relative to those neighbours.", "With the Fermi level at the valence-band top, the formation energy is 1.59 eV at a charge of 0. By these runs that charge is never stable.", "With the Fermi level less than 0.98 eV above the valence-band top its energy is below zero, so it would form until it had pushed the Fermi level back.", "Only the nearest neighbours are listed, so longer bonds may be left out. HSE06 often makes so wide a gap too narrow, by a few tenths of an eV or, in the widest, by over 2 eV, so levels may lie further from one edge or both than is given, and one just inside the true gap may be missed. The edges' error also passes into the formation energies of charged states, and of those with a shallow or localised carrier."]}, "run_times": {"this_property": ["Our DFT code, r²SCAN single point (28 atoms, 18 k-points): 21 s on 4 vCPUs (Intel Xeon).", "Our DFT code, HSE06 single point with band energies (28 atoms, 18 k-points, bands at 1 k-point): 3.6 min on 32 vCPUs (Intel Xeon).", "Our DFT code, r²SCAN single point with band energies (28 atoms, 36 k-points, bands at 4 k-points): 13 s on 16 vCPUs (AMD EPYC).", "Our DFT code, r²SCAN DFPT Γ-point phonons, permittivity and Born charges with their ground state (28 atoms, 36 k-points, further k-points of its own for the field's response): 4.4 min on 16 vCPUs (Intel Xeon).", "pydefect, finite-size charge corrections, 20 runs: 2 to 5 s each on 4 vCPUs (AMD EPYC), summing to 52 s.", "Our DFT code, r²SCAN single point, 5 runs (56 atoms, 1 k-point): from 45 s to 1.9 min (spin-polarised) on 4 vCPUs (Intel Xeon), summing to 5.4 min.", "Our DFT code, r²SCAN single point with band energies (28 atoms, 36 k-points, bands at 12 k-points): 39 s on 4 vCPUs (Intel Xeon).", "Its runs, timed or not, include those on the perfect crystal, and any on an element, but not those behind its hull of competing phases."]}}